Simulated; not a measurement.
{"step": "Al(C2H5)(dmap)* → Al(dmap)* + C2H5*", "abbreviations": {"dmap": "1-dimethylamino-2-propoxide, C5H12NO"}, "face": "NiAl(100)", "about": "Part of a network of reactions for the thermal atomic layer deposition of NiAl on itself. The slab was cut from the crystal at rev-vdW-DF2's lattice (a = 2.881 Å), and is 8.6 Å thick, with its lowest 57% of atoms held and Al outermost. In rev-vdW-DF2 its surface energy is 26% above that of the lowest face that was tried, (110), at chemical potentials midway between those of the film's equilibria with its two neighbouring solids. In rev-vdW-DF2's tests of this slab with Cl, CO and an adatom, a finer k-mesh than the energies' moved an energy of adsorption by up to 0.02 eV (1.4%), a wider cell (where the site was the same) by 0.007 eV (0.4%), and more held layers by 0.03 eV (1.9%), where the percentages are of those energies' mean size.", "method": "Plane-wave PAW DFT in our DFT code. rev-vdW-DF2 made the structures and vibrations, from starts that learned potentials proposed, and r²SCAN+rVV10, optB88-vdW and RPBE are single points on those structures. optB88-vdW is close kin to rev-vdW-DF2, so their agreement shows little, and RPBE has no dispersion, so it binds large fragments too weakly. A star marks what is adsorbed. Each fragment is alone in its cell on a clean face, where a film that grows is crowded and rough. Energies are electronic, with no zero-point energy unless they say so. The slab is Al72Ni54, with its lowest 72 atoms held, in a cell of 1.49 nm² by 27.5 Å, with a dipole correction. Its k-mesh is 2×2 shifted for structures and 3×3 shifted for energies, which are extrapolated from a Gaussian smearing of 0.2 eV. Each energy had a search for lower electronic states. rev-vdW-DF2's also tested for a magnet, and the other methods have spin only where it found one. Wavenumbers are with the slab held still, so by the reduced mass the stretch of a bond to one of its atoms is too low, by up to about half where that atom is much the lighter. Reactants and products are each at their lowest found, and apart, from runs that aren't among those timed here. Atoms count as bonded within 1.22 times the sum of their covalent radii plus 0.1 Å, and hollows of different stacking aren't told apart.", "search": "The learned potential PET-MAD began 18 scans and 40 guesses with the bonds half made, and refined the lowest, which it also tried at 24 other places. Another learned potential climbed from 32 copies of the lowest tops. A second search began from a low pose of Al(C2H5)(dmap)* that DFT had relaxed, and DFT also tried pulling that apart. DFT tried 4 of the lowest paths, and a lower one may exist. Moves between sites and conformers are taken to be faster than the step. One calculator jumped between all these structures, which is the likely cause of any warning on its trajectory's energy.", "known_errors": ["Against 15 barriers of small molecules on Ru, Rh, Ir and NiAl, derived from measurements (three are those of functionals that match molecular beams, one of them RPBE), the mean absolute error was 0.41 eV (46% of the mean size) in rev-vdW-DF2, 0.50 (55%) in r²SCAN+rVV10, 0.35 (39%) in optB88-vdW and 0.16 (18%) in RPBE. On average rev-vdW-DF2 put the 7 from the gas 0.56 eV (77%) too low, the 5 splittings on the surface 0.29 eV (31%) too low and the 3 recombinations 0.28 eV (22%) too high. In rev-vdW-DF2, 29 differences between them of over 0.2 eV (0.87 on average) were 58% off, and 86% had the right sign. So rev-vdW-DF2 missed our pass mark (0.2 eV and 25%, with differences under 50% off and 85% right in sign). RPBE met it. Trends between faces are barely tested. No measured case had a halogen, a precursor or a large ligand, or was on Mo or a silicide.", "In all 26 whole reactions that were checked against tabulated enthalpies (of metal halides, carbonyls and RuO₄), all four methods put the way from the gaseous precursor to the film too far uphill, by a mean 1.6 to 1.9 eV a molecule (47% to 57% of the mean size). Their spread doesn't show this error, and how it's shared among the steps is unknown.", "A random 162 steps were searched again on PET-MAD alone, about three times as hard and from another seed. In rev-vdW-DF2 its top was over 0.1 eV lower (about 14% of a typical barrier) in 24, and that much higher in 11. Only 10 of the lower ones were converged saddles that lead to the products, and those were at most 0.5 eV lower.", "As a test of the program alone, VASP made r²SCAN+rVV10 single points on the same structures for 1099 steps of smaller fragments without spin. Its barriers differed from our DFT code's by a mean 0.004 eV (0.6% of their mean size), and by at most 0.03."], "outcome": "On the lowest proposed path DFT found no saddle, and its start relaxed straight to the products. The top is no stationary point: DFT relaxed it with its reacting coordinates held where PET-MAD's path was highest, and with springs on any other bond within the adsorbate that was about to part.", "reaction_energy_eV": {"rev-vdW-DF2": -0.28, "r²SCAN+rVV10": -0.29, "optB88-vdW": -0.25, "RPBE": -0.49, "range": "0.24 eV, 73% of their mean size (0.04 eV without RPBE)", "signs": "agree"}, "in_rev-vdW-DF2": {"apart": {"Al(C2H5)(dmap)*": "Al to 4 Al; O to 1 Al; N to 1 Al", "Al(dmap)*": "Al to 4 Al; O to 1 Al", "C2H5*": "C to 1 Al"}, "along_the_path": {"top": {"eV_against_the_top_on_the_structures_mesh": 0.0, "parting_Al1–C2_Å": 2.75, "bonded": "Al to 4 Al; C to 1 Al; O to 1 Al"}, "after": {"eV_against_the_top_on_the_structures_mesh": -0.07, "parting_Al1–C2_Å": 3.24, "bonded": "Al to 4 Al; C to 1 Al; O to 1 Al"}}, "at_the_top": {"bonds_to_the_slab_Å": {"Al1–Al(s)": [2.56, 2.56, 2.9, 2.92], "C2–Al(s)": [2.08], "O15–Al(s)": [1.89]}, "own_bonds_Å": {"C2–C5": 1.53, "C9–C13": 1.52, "Al1–O15": 1.91, "C13–O15": 1.45, "C13–C16": 1.53, "Al1–N19": 2.1, "C16–N19": 1.49, "N19–C20": 1.49, "N19–C24": 1.48}, "bader_charge_e": "not given, as its basins were doubtful", "work_function_eV": {"clean": 4.24, "with_it": 2.87}, "largest_move_of_a_slab_atom_Å": 0.2, "structure_Å": "Al1 0.00 0.00 1.78; C2 -0.13 -2.71 2.24; H3 -0.50 -1.89 2.89; H4 -0.96 -3.44 2.33; C5 1.14 -3.29 2.86; H6 2.01 -2.64 2.71; H7 1.39 -4.27 2.41; H8 1.03 -3.48 3.94; C9 -3.82 -0.29 3.40; H10 -3.69 -1.36 3.62; H11 -4.54 -0.20 2.57; H12 -4.26 0.20 4.28; C13 -2.50 0.35 3.04; H14 -2.66 1.42 2.78; O15 -1.88 -0.30 1.91; C16 -1.51 0.23 4.20; H17 -1.48 -0.83 4.52; H18 -1.83 0.84 5.06; N19 -0.13 0.61 3.78; C20 0.03 2.09 3.82; H21 -0.03 2.44 4.87; H22 1.01 2.36 3.40; H23 -0.74 2.58 3.21; C24 0.90 -0.01 4.64; H25 1.89 0.25 4.25; H26 0.79 -1.11 4.62; H27 0.80 0.34 5.68; Al(s) 1.90 -0.36 0.11; Al(s) -2.32 -0.33 0.07; Al(s) -0.14 -2.44 0.18; Al(s) -0.22 1.82 0.00"}}, "notes": ["Whatever has over nine atoms other than H is in a wider cell than the rest. Each energy is taken against its own cell's clean slab."], "run_times": ["a search for a fragment's poses with the learned potential PET-MAD (153 atoms): 1,273 s on 16 vCPUs (AMD EPYC).", "a search for a step's saddles with the learned potential PET-MAD, 2 runs (153 atoms): 2,472 to 2,615 s each on 16 vCPUs (AMD EPYC).", "rev-vdW-DF2 search for a saddle and its ends in our DFT code, with the learned potential PET-MAD choosing the steps, 4 runs (153 atoms): 920 to 1,972 s each on 16 vCPUs (AMD EPYC, Intel Xeon).", "rev-vdW-DF2 relaxation of a slab in our DFT code (126 atoms): 69 s on 16 vCPUs (Intel Xeon).", "rev-vdW-DF2 single point on a slab in our DFT code, with a search for lower electronic states, 3 runs (126 to 153 atoms): 41 to 997 s each on 16 vCPUs (AMD EPYC).", "r²SCAN+rVV10 single point on a slab in our DFT code, with a search for lower electronic states, 2 runs (126 to 153 atoms): 311 to 649 s each on 16 vCPUs (Intel Xeon).", "optB88-vdW single point on a slab in our DFT code, with a search for lower electronic states, 2 runs (126 to 153 atoms): 107 to 259 s each on 16 vCPUs (AMD EPYC, Intel Xeon).", "RPBE single point on a slab in our DFT code, with a search for lower electronic states, 2 runs (126 to 153 atoms): 120 to 196 s each on 16 vCPUs (Intel Xeon).", "searches for saddles and their ends with a learned potential, and not DFT (153 atoms): 23 s on one shared H100.", "rev-vdW-DF2 force constants of an adsorbate by finite differences in our DFT code, 5 runs (153 atoms): 844 to 1,963 s each on 16 vCPUs (AMD EPYC, Intel Xeon)."]}